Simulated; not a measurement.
{"formula": "MnAl12", "space_group": "Im-3", "property": "vacancy", "of": {"defect": "Al vacancy", "charge": 0}, "method": {"name": "r²SCAN supercell, relaxed in a fixed cell", "program": "dft", "known_error": "In 25 pure metals the vacancy's energy was 0.3 eV from the measured one on average and up to 1.1 eV off; no alloy or metallic compound was checked, and of magnetic compounds only two oxides, whose O vacancies were 0.3 and 0.9 eV too high."}, "notes": ["It is in an antiferromagnetic supercell of 52 atoms that repeats every 10.5 Å.", "The remaining notes are on the crystal's structure and ground state.", "r²SCAN can give a metal moments that are too large, or that the real one lacks, and can choose the wrong order."], "caution": "Some of these results are doubtful; see the notes after them.", "values": {"formation_energy_with_its_atom_put_in_its_element_eV": 1.32, "the_same_with_no_atom_moved_eV": 1.43, "element_as": "fcc Al (space group Fm-3m)", "change_of_net_moment_muB": 0.1}, "structure": {"cell": {"a": 7.457}, "sites": [["Mn", "2a", 0, 0, 0], ["Al", "24g", 0, 0.1868, 0.3042]], "relaxed_in": "r²SCAN", "starting_structure": "a calculated one from the Materials Project"}, "ground_state": {"method": "r²SCAN", "program": "dft", "energy_above_hull_meV_per_atom": 3, "magnetic_order": "antiferromagnetic"}, "notes_on_the_results": {"notes": ["Relaxing moves the nearest atoms: 1 Mn by 0.10 Å outwards; 10 Al by up to 0.11 Å inwards.", "A learned potential (PET-OMat) gave DFT its first guess, and found no other low minimum by pushing the atoms around this vacancy.", "The crystal lies above a mixture that has elemental Al, so Al's chemical potential in it may be above the element's, which would raise the energy by as much."]}, "run_times": {"this_property": ["The learned potential PET-OMat, relaxations of a supercell with a vacancy (51 atoms, 1 defect position): 24 s on 16 vCPUs (AMD EPYC).", "r²SCAN relaxation in a fixed cell, 2 runs (3×3×3 k-mesh, spin-polarised, 4 steps): 44 s (52 atoms) and 48 s (51 atoms) on 16 vCPUs (AMD EPYC).", "r²SCAN single point, 3 runs (spin-polarised): from 8 s (26 atoms, 432 k-points) to 3.5 min (51 atoms, 6×6×6 k-mesh) on 16 vCPUs (AMD EPYC), summing to 4.3 min.", "r²SCAN single point (26 atoms, 54 k-points, spin-polarised): 10 s on 4 vCPUs (AMD EPYC).", "Together these used 1.7 vCPU-hours.", "Its runs, timed or not, include those on the perfect crystal, but not any shared ones behind its element's energy."]}}